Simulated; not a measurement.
{"formula": "YZrAs", "space_group": "I4/mmm", "property": "magnetic moments under pressure", "method": {"name": "r²SCAN, from cells of slightly less and more volume with the shape and atoms relaxed, at 0 K", "program": "dft", "known_error": "In our tests of r²SCAN on three strongly magnetic metals, the net moment's fall with pressure was within 12% of the measured one in two of them, but three times too small in YFe₂, and in 29 crystals whose d ln m/d ln V was 1 or more, another meta-GGA found no magnetic order in half, and typically differed by a factor of two in the rest."}, "caution": "The crystal's structure or ground state is in some doubt; see the notes after the results.", "structure": {"cell": {"a": 4.081, "c": 15.982}, "sites": [["Y", "4e", 0, 0, 0.1782], ["Zr", "4c", 0, 0.5, 0], ["As", "4e", 0, 0, 0.3689]], "relaxed_in": "r²SCAN", "starting_structure": "a calculated one, made by putting other elements into a structure from the Materials Project or the Crystallography Open Database and relaxing it with the learned potential PET-OMat"}, "values": {"log_moment_slope_with_log_volume": 5.21, "hydrostatic_bulk_modulus_GPa": 92.0}, "ground_state": {"method": "r²SCAN", "program": "dft", "energy_above_hull_meV_per_atom": 76, "magnetic_order": "ferromagnetic", "kind_of_order_is_decided_in_this_method": false}, "notes_on_the_results": {"notes": ["With 2% less and more volume (steps of 0.02 in ln V), and the shape and atoms relaxed, in the same magnetic order, the pressure changes by +1.92 and −1.76 GPa, which is a bulk modulus of 92.0 GPa. Each 1% of volume changes a by 0.33% and c by 0.35%.", "The integral of the spin density's size, which is 0.14 μB per atom, changes by −12.12% when squeezed and by +8.70% when stretched, so d ln m/d ln V is 5.21. The net moment changes by −0.047 and +0.033 μB per formula unit.", "The remaining notes are on the crystal's structure and ground state.", "The magnetic order is undecided, since the lowest states are too close to rank with confidence. DFT often gives a metal weak moments that the real one lacks, so this one's may not be real."]}, "run_times": {"this_property": ["r²SCAN relaxation in a fixed cell, 5 runs (6 atoms, 800 k-points, spin-polarised): from 11 s (2 steps) to 26 s (3 steps) on 16 vCPUs (AMD EPYC), summing to 87 s."]}}